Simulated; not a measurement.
{"formula": "AgZnPO4", "space_group": "P2_1/c", "property": "large polarons", "method": {"name": "r²SCAN, by Fröhlich's model and Feynman's solution of it, from the band masses, the Born charges and the vibrations at Γ", "program": "dft", "known_error": "In our tests on six simple semiconductors and halides, the electrons' coupling lay within 20% of the value that follows from measurements in five (listed by Devreese, arXiv:cond-mat/0004497) and was half of it in CuCl (whose measured phonon we took from memory), and holes, edges of d or f bands and compounds of Pb, Bi or Po weren't tested."}, "notes": ["Masses are in electron masses, at the polar phonons' energy from each band edge, and α is the Fröhlich coupling. The model leaves out short-range forces, which can trap a carrier whatever its α.", "Here k is in the reciprocal vectors of the cell that is given.", "The remaining notes are on the crystal's structure and ground state.", "r²SCAN puts Cu's and Ag's filled d levels too high, so such a compound's gap is typically 0.8 to 1.5 eV too narrow, and can close."], "values": {"electron_frohlich_coupling": 2.56, "electron_polaron_binding_meV": 117, "electron_polaron_mass_m_e": 0.81, "hole_frohlich_coupling": null, "hole_polaron_binding_meV": null, "hole_polaron_mass_m_e": null, "mean_longitudinal_polar_phonon_meV": 44}, "structure": {"cell": {"a": 5.119, "b": 10.447, "c": 8.871, "beta": 124.08}, "sites": [["Ag", "4e", 0.1705, 0.1058, 0.4843], ["Zn", "4e", 0.3429, 0.6579, 0.5262], ["P", "4e", 0.3853, 0.1059, 0.2066], ["O", "4e", 0.0709, 0.1221, 0.1905], ["O", "4e", 0.3509, 0.671, 0.1155], ["O", "4e", 0.351, 0.1645, 0.0377], ["O", "4e", 0.4771, 0.5371, 0.7237]], "relaxed_in": "r²SCAN", "starting_structure": "a measured one from the Crystallography Open Database"}, "ground_state": {"method": "r²SCAN", "program": "dft", "energy_above_hull_meV_per_atom": 0, "magnetic_order": "none"}, "notes_on_the_results": {"notes": ["ε∞ is 2.95 and ε₀ is 6.87, and 1/ε∞ − 1/ε₀, as a mean over directions, is 0.192. The longitudinal polar modes that screen most lie between 11 and 137 meV. One mean stands for them only roughly.", "Electrons, at Γ: the conductivity mass is 0.48, and α uses ⟨√m⟩² = 0.48. Summed over the polar modes, α is 2.56, and with a mean phonon of 44 meV the length √(ħ/2mω) is 13.4 Å. The polaron is bound by 117 meV, and its mass is 0.81.", "Holes, at the zone-boundary point k = (0.5, 0, 0): the conductivity mass is 4.0, and α uses ⟨√m⟩² = 3.9. Summed over the polar modes, α is 7.26, and with a mean phonon of 44 meV the length √(ħ/2mω) is 4.7 Å. The polaron is bound by 378 meV, and its mass is 94. With the band's anisotropy, the coupling adds to the polaron's mass, to first order, as α = 8.55 would in a round band. By direction and band, the masses run from about 1.8 to 19 or more, so one mass stands for them only roughly. The polaron's binding and mass are unsure, since so strongly coupled a carrier may well trap itself and hop, which a large polaron's model doesn't describe. Many carriers would lie further from the edge than the band was followed, so the conductivity mass and the polaron's mass are rough. None of these numbers for the holes counts as a value, since in some directions their band turns back short of the energy at which its mass is fitted, so that the fitted masses jump from one direction to the next, and since in r²SCAN another valley at a point near k = (0.19, 0, −0.62), or a flat stretch of the band, lies within 0.05 eV of their edge, and the model leaves that out.", "Each band within 0.12 eV of an edge is calculated out to 0.4 Å⁻¹ from it, and interpolated smoothly between the calculated directions. The conductivity mass is from the carriers' mean squared speed in those bands, by Boltzmann's weights. Their kT is set to two fifths of the phonons' energy, so that a parabolic band's current would be carried at that energy.", "For the coupling and the range of masses, a band is taken as a parabola in each direction, which understates α and the polaron's mass where it flattens further out. Where it doesn't reach the phonons' energy, the parabola is fitted where it comes nearest to that, and is rough. In the coupling, a split-off band counts by its Boltzmann factor at 300 K, or is left out if it's over 0.04 eV away and flat in some direction. A polaron's mass is the conductivity mass times the factor that Feynman's whole solution gives for the ellipsoid that best fits its band.", "The remaining notes are on the crystal's structure and ground state.", "An estimate puts this formula's other structure higher. It rests on a stored DFT result in the DFT code's r²SCAN+rVV10, shifted by a fit to the scale of the DFT code's r²SCAN. Only the shift depends on a structure that a learned potential relaxed."]}, "run_times": {"this_property": ["r²SCAN DFPT Γ-point phonons, permittivity and Born charges with their ground state (28 atoms, 54 k-points, further k-points of its own for the field's response): 3.5 min on 16 vCPUs (AMD EPYC).", "r²SCAN single point with band energies, 5 runs (28 atoms, 36 k-points): from 10 s (bands at 10 k-points) to 55 s (bands at 105 k-points) on 16 vCPUs, summing to 1.8 min.", "Together these used 86 vCPU-minutes."]}}